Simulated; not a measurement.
{"formula": "MgZn3O4", "space_group": "Cm", "property": "point defect", "of": {"defect": "Li on Zn's site", "site": ["Zn", "2a", 0.2474, 0, 0.9094]}, "method": {"name": "r²SCAN supercell at one k-point, searched from several starting structures in PBEsol, corrected for its size, and set against HSE06's band edges", "program": "VASP 6.6.1, with our DFT code for the band edges and the permittivity, and pydefect 0.10.1 for the correction", "known_error": "Twenty-four acceptors' levels were 0.26 eV from measured ones on average, and mostly too deep, and localised holes were up to 0.8 eV too deep; formation energies were 0.5 eV off for Schottky and Frenkel pairs, nearly all in halides, and a like calculation of neutral oxygen vacancies was 0.8 eV off."}, "notes": ["The remaining notes are on the crystal's structure and ground state.", "The gap of an oxide of Zn, Cd, In or tetravalent Sn in r²SCAN is often half the real one."], "caution": "Some of these results are doubtful; see the notes after them.", "values": {"host_band_gap_eV": 3.08, "stable_charges": [0, -1], "further_charges_may_be_stable": true, "transition_levels": [{"charges": "0/-1", "above_valence_band_eV": 0.69, "below_conduction_band_eV": 2.38, "kind": "hole localised at the defect"}], "formation_energy_with_fermi_level_at_valence_band_top_eV": {"+1": 2.26, "0": 1.62, "-1": 2.31}, "formation_energy_with_fermi_level_in_mid_gap_eV": 0.77, "growth_for_these_energies": {"favours_the_defect": "most", "chemical_potentials_from_elements_at_0_K_eV": {"Li": -2.47, "Zn": -2.17}, "in_equilibrium_with": ["the phases into which the crystal would decompose, in its place", "O₂ gas at 1000 K and 1 bar", "solid MgO from the Materials Project", "solid Li₁₀Zn₄O₉ from the Materials Project"]}, "unpaired_electrons": {"0": 1, "-1": 0}}, "structure": {"cell": {"a": 11.784, "b": 3.25, "c": 5.609, "beta": 118.43}, "sites": [["Mg", "2a", 0, 0, 0], ["Zn", "2a", 0.2474, 0, 0.9094], ["Zn", "2a", 0.4985, 0, 0.495], ["Zn", "2a", 0.7481, 0, 0.4147], ["O", "2a", 0.0565, 0, 0.7219], ["O", "2a", 0.3064, 0, 0.3042], ["O", "2a", 0.5571, 0, 0.2204], ["O", "2a", 0.8096, 0, 0.8084]], "relaxed_in": "r²SCAN", "starting_structure": "a calculated one from the Materials Project"}, "ground_state": {"method": "r²SCAN", "program": "our DFT code", "energy_above_hull_meV_per_atom": 25, "magnetic_order": "none"}, "notes_on_the_results": {"notes": ["Charges from +1 to −1 were calculated, in a supercell of 72 atoms whose images lie 9.8 Å apart. There, at one mean-value k-point, away from Γ, VASP relaxed ten defect structures with PBEsol, and then, with r²SCAN, the best at each charge that the defect held. A relaxation stops, often at its first step in the second functional, once it is predicted to gain under 4 meV more in the first or 8 meV in the second, and that gain is counted. One that runs out of steps may have up to 50 meV left. The size correction (after Kumagai and Oba) uses a static permittivity of 7.6 to 8.6 by axis. Of three sites it is on the one that is lowest at a charge of −1, by 0.00 and 0.03 eV in PBEsol. Its other charges were started only there, and on another site its levels may differ.", "Aligned by the mean electrostatic potential, HSE06's valence-band top lies 0.92 eV below r²SCAN's, and its conduction-band bottom 0.34 eV above r²SCAN's, whose gap is 1.81 eV with the supercell's settings. Unless it is said below, a deep level stays put while those edges move, so its depth changes by that edge's shift.", "At the level (0/−1) the hole is localised on a single O (one with 1 Li and 3 Zn neighbours). Its energy is taken from the orbital that it empties, in the distorted cell with that orbital filled, since r²SCAN would spread it out, and moves with the valence-band top from r²SCAN to HSE06. In our tests holes that spread this far over their neighbours came out 0.2 to 0.3 eV too deep in a cell of the usual size. It isn't known whether the defect can turn positive, since no starting structure put a second hole into the first one's distortion.", "At a charge of −1, it has 4 O at 1.98 Å, where Zn had 4 O at 1.98 Å. At a charge of 0 the defect has the localised hole. 52% of its orbital is on one O, with 6% on one Zn nearby. The O's 3 bonds to Zn, of 1.94 Å, lengthen by 0.03 Å, and its bond to Li, of 1.98 Å, lengthens by 0.41 Å. The O moves 0.21 Å relative to those neighbours.", "At a charge of +1 it or the atoms near it can rearrange, but the best such structure that was found misses being stable by 0.64 eV where it comes nearest: it has 4 O at 1.87 to 1.92 Å, where Zn had 4 O at 1.98 Å, and lies 0.3 Å off the site, and 2 O atoms have moved 0.9 Å off their sites.", "These energies put the crystal 25 meV per atom above its competing phases of other formulas, which is within the functional's error, so it is taken as level with them, which narrows the chemical potentials' range or fixes them.", "The following capture's numbers are only for information, and aren't settled, since the carrier is loosely trapped, and in GaN such a one's emission came out 0.8 eV too low. At a charge of 0 the defect can capture an electron from the conduction-band bottom, which frees 2.38 eV. The atoms then move, by 1.6 amu^½ Å in mass-weighted distance, and give 0.65 eV to phonons, so the emission peaks at 1.74 eV. Of that relaxation, 0.26 eV is the correction for the cell's size, mostly for the ions' polarisation beyond it. The motion and its forces are only those within the cell. By the forces that set off that motion, the phonons' mean energy is 51 meV, and so the Huang–Rhys factor is 13. That makes the band 0.43 eV wide at half its height in the cold, and 0.49 eV at 300 K. The two states' parabolas cross 1.2 eV up, which is the classical barrier to capture without light. Any error in HSE06's gap passes into these energies.", "O₂ is taken as no richer than at 1000 K and 1 bar, and all else is at 0 K. With the Fermi level less than 0.77 eV below the conduction-band bottom its energy is below zero, so it would form until it had pushed the Fermi level back.", "Only the nearest neighbours are listed, so longer bonds may be left out. HSE06 often makes so wide a gap too narrow, by a few tenths of an eV or, in the widest, by over 2 eV, so levels may lie further from one edge or both than is given, and one just inside the true gap may be missed. The edges' error also passes into the formation energies of charged states, and of those with a shallow or localised carrier."]}, "run_times": {"this_property": ["Our DFT code, r²SCAN single point (8 atoms, 96 k-points): 5 s on 4 vCPUs (AMD EPYC 9R45).", "Our DFT code, HSE06 single point with band energies (8 atoms, 108 k-points, bands at 1 k-point): 26 s on 16 vCPUs (AMD EPYC).", "Our DFT code, r²SCAN single point with band energies (8 atoms, 225 k-points, bands at 4 k-points): 7 s on 4 vCPUs (Intel Xeon 6975P-C).", "Our DFT code, r²SCAN DFPT Γ-point phonons, permittivity and Born charges with their ground state (8 atoms, 160 k-points, further k-points of its own for the field's response): 1.8 min on 4 vCPUs (AMD EPYC 9R45).", "pydefect, finite-size charge corrections, 12 runs: 2 to 4 s each on 4 vCPUs (AMD EPYC), summing to 35 s.", "Its runs, timed or not, include those on the perfect crystal, and any on an element, but not those behind its hull of competing phases."]}}